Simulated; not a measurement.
{"formula": "IrCu2", "space_group": "C2/m", "property": "optical response and colour of a metal", "method": {"name": "r²SCAN", "program": "dft", "known_error": "In our tests on 21 metals, its reflectance near 633 nm missed the measured one by 4 percentage points in the median, but by 19 to 28 in copper, TiN and AuAl₂, and in an earlier test by 38 in VN."}, "notes": ["The spectrum is that of independent particles, without local fields or spin–orbit coupling. The free electrons' damping isn't calculated, but taken as 0.1 eV. The transitions between bands are smeared by 0.1 eV, and their lifetimes, which would smooth peaks and dips, are left out.", "A reflectance is a flat surface's at normal incidence, and the colour is that of its mirror reflection in daylight. They and ε are means over polarisations. The film is free-standing and has that mean ε, and the sunlight is AM1.5G. The sphere is far smaller than the wavelength, and a value for a range is a mean over photon energy.", "r²SCAN puts the filled d bands of Cu too high, so any transitions from them begin too low, in a true metal by some tenths of an eV.", "The lowest plasmon is taken as the first energy at which ε₁ rises through zero with an ε₂ under 2, or under 5 if that zero is sharp."], "structure": {"cell": {"a": 8.706, "b": 2.694, "c": 7.072, "beta": 114.49}, "sites": [["Ir", "4i", 0.1607, 0, 0.072], ["Cu", "4i", 0.1708, 0, 0.5883], ["Cu", "4i", 0.4929, 0, 0.7262]], "relaxed_in": "r²SCAN", "starting_structure": "a calculated one from the Alexandria database"}, "values": {"unscreened_plasma_energy_of_free_electrons_eV": 4.97, "least_unscreened_plasma_energy_over_polarisations_eV": 3.48, "polarisation_of_plasmon_and_onset": "in the direction in which the crystal conducts best", "lowest_plasmon_eV": null, "interband_onset_eV": null, "reflectance_percent": {"450 nm": 61, "550 nm": 61, "633 nm": 61, "650 nm": 62}, "permittivity_at_633_nm": {"ε1": -3.9, "ε2": 25}, "interband_ε2": {"0.5 eV": 65, "0.75 eV": 63, "1 eV": 52, "1.25 eV": 37, "1.5 eV": 31, "2 eV": 24, "3 eV": 16, "5 eV": 6.5}, "plasmonic_quality_−ε1/ε2_at_633_nm": 0.16, "colour_CIELAB": {"L*": 82, "a*": 0, "b*": 0, "C*": 0}, "sunlight_absorbed_by_an_opaque_piece_percent": 34, "daylight_through_a_10_nm_film_percent": 17, "width_of_hyperbolic_range_eV": 0.0, "absorption_of_a_small_sphere_in_water_um2_per_um3": {"400 to 700 nm": 12, "700 to 1350 nm": 3.6}, "mean_interband_ε2_from_800_to_2500_nm": 50}, "ground_state": {"method": "r²SCAN", "program": "dft", "energy_above_hull_meV_per_atom": 48, "magnetic_order": "none"}, "notes_on_the_results": {"notes": ["The free electrons' plasma energy is 4.97 eV (5.8 along b, 5.3 at 38° from c and 3.5 at 14° from a). The plasmon is given for light polarised in the direction in which the crystal conducts best. That polarisation's ε₁ first rises through zero at 6.00 eV, but with an ε₂ of 5.2 that is too damped to count as a plasmon. That polarisation has no plasmon up to 24 eV.", "For light polarised in the direction in which the crystal conducts best, the ε₂ of the transitions between bands is already over 1 at 0.3 eV, the lowest energy that is looked at, so no onset is given.", "At 633 nm, by axis, ε is −9.1 + 22i at 46° from c, −6.6 + 21i along b and 3.9 + 31i at 22° from a. Depending on the polarisation, the reflectance runs from 59 to 64%, a contrast of 5 points.", "The absorption of a small sphere of it in water has no strong, clear peak between 0.5 and 5 eV, but rises to 81 μm² per μm³ by 5 eV. The sphere's plasmon needs ε₁ near −3.5 and a small ε₂.", "From 0.46 eV to 2.33 eV, ε₁ is negative for one polarisation and positive for another, and that is the widest of several such stretches. But to count as hyperbolic it has to be larger in size than ε₂ in both, and no such range is 0.05 eV wide. Within that stretch it comes nearest at 0.75 eV, where ε is −28 + 74i along b and 19 + 53i along a."]}, "run_times": {"this_property": ["r²SCAN single point with independent-particle optics (6 atoms, 800 k-points, 400-point k-mesh for the optics, 92 bands, k·p interpolation between the k-points): 85 s on 4 vCPUs (AMD EPYC)."]}}